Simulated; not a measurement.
{"formula": "MgIn", "space_group": "R-3m", "property": "electric field gradients and quadrupole couplings", "method": {"name": "r²SCAN", "program": "dft", "known_error": "In our tests on 74 crystals, 83 quadrupole couplings of various elements lay typically 10% from the measured ones, and within 25% four times in five, though small ones can be far off."}, "notes": ["The gradients are for atoms at rest. Vzz is the tensor's principal value of largest size. A coupling is the size of eQVzz/h, for the isotope's tabulated quadrupole moment Q (Stone, IAEA, INDC(NDS)-0833, 2021).", "Spin–orbit coupling is left out, which can move the gradients at and beside In. In our tests it moved some heavy elements' by next to nothing, and Bi's in Bi₂Se₃ by over half."], "caution": "Some of these results are doubtful; see the notes after them.", "structure": {"cell": {"a": 3.361, "c": 14.291}, "sites": [["Mg", "3a", 0, 0, 0], ["In", "3b", 0, 0, 0.5]], "relaxed_in": "r²SCAN", "starting_structure": "a calculated one from the Materials Project"}, "values": {"sites": {"Mg": {"Vzz_1e21_V_per_m2": -0.39, "asymmetry": 0.05, "isotope": "25Mg", "quadrupole_coupling_size_MHz": 1.86, "highest_NQR_line_MHz": 0.559}, "In": {"Vzz_1e21_V_per_m2": -14.3, "asymmetry": 0.01, "Vzz_axis": "along c", "isotope": "115In", "quadrupole_coupling_size_MHz": 266, "highest_NQR_line_MHz": 44.3}}}, "ground_state": {"method": "r²SCAN", "program": "dft", "energy_above_hull_meV_per_atom": 20, "magnetic_order": "none"}, "notes_on_the_results": {"notes": ["By Löwdin's projections, In's p orbital along the axis of Vzz holds 1.25 electrons, and the two across it 0.71 each on average. These counts move charge from anions to cations, so they compare only between sites with like neighbours, and to about 0.03 electron. In our tests such counts followed large changes of a gradient, but not always those of about 10%.", "At Mg, a coarser mesh of k-points may change the gradient by up to a quarter, or by 0.04 × 10²¹ V/m² where it is small.", "The remaining notes are on the crystal's structure and ground state.", "The crystal's relaxation began in space group C2/m with 2 atoms in the primitive cell, and ended within 0.03 Å of the higher symmetry of space group R-3m.", "The crystal lies 20 meV per atom above another structure of this formula, a measured one (COD 1538230) in space group P4/mmm."]}, "run_times": {"this_property": ["r²SCAN single point with electric field gradients, 2 runs (2 atoms): 9 s (8,640 k-points) and 20 s (21,780 k-points) on 16 vCPUs (AMD EPYC).", "r²SCAN single point (2 atoms, 4,800 k-points): 24 s on 4 vCPUs (AMD EPYC).", "Together these used 9.3 vCPU-minutes."]}}